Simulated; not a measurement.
{"series": "H₂ splitting across Zn–O in amorphous films", "what_changes": "the film", "about": "These values are gathered from the members' own records, and the series may have further members that aren't given here. A pair of members is compared in the methods that have both. The methods disagree on it if two put it in opposite orders, each by more than any stated margin, and it's otherwise too close to tell if one is within that margin. Signs are counted likewise. A percentage is null where the mean size is within the margin. Agreement between methods doesn't show that they're right.", "quantities": [{"quantity": "the lowest top over the free gas, in eV", "methods_and_checks": ["Plane-wave PAW DFT in VASP 6.6.1, at Γ, in periodic amorphous cells with no surface, which a learned potential quenched or annealed and DFT relaxed. The learned potential PET-MAD searched the bonds, and r²SCAN+rVV10 repeated a few. The other methods are single points at its structures. A molecule H–Y splits across a bond M–X, to give M–Y and X–H. It reacts, with no second one to help it, and energies have no zero-point term. A top is a path's highest saddle, and its barrier counts from the lowest minimum found before it, inside the film. A lowest value is among the few bonds that DFT repeated, and a typical one is a mean over about three near the potential's median. Energies over the free gas include the strain of making room in a cell of fixed volume, which a surface would spare, and which can outweigh the bonds' own energies in a dense film or for a large molecule. At a metal, Y usually ends among several cations, of which M is only one and needn't be the nearest, so a film's different bonds can give much the same products. In a silicate X may have no second Si, so that the reaction there cuts no bridge between two Si. These reactions missed our thin check against measurements: the lowest energies of reaction were about 1.1 eV (530%) too low, the measured ones lay between our lowest and typical ones, and one of three orders was wrong. In small molecules all four functionals put such tops about 0.2 eV (15%) under CCSD(T)'s, so their agreement doesn't bound the error. A typical value is also unsure by about 0.2 eV (11 to 27%), from the choice of bonds. In films with a metal, a harder search moved values by up to 0.4 eV (about half their size), and a large molecule's typical ones by far more."], "members": [{"member": "amorphous InGaZnO₄", "r²SCAN+rVV10": 0.8, "r²SCAN": 0.95, "rev-vdW-DF2": 0.79, "PBE0-D3(BJ)": 0.9}, {"member": "amorphous ZnSnO₃", "note": "Of the 6 bonds studied, the molecule falls apart from a start with the bond already open at 1. The lowest start from which it falls apart lies about 1.7 eV over the free gas, in r²SCAN+rVV10. With the gas taken from the path's start, the film relaxes to a form 0.22 eV over its first, so energies over the bare film may be too high by as much, and the barrier off by as much.", "r²SCAN+rVV10": 0.76, "r²SCAN": 0.89, "rev-vdW-DF2": 0.89, "PBE0-D3(BJ)": 0.74}, {"member": "amorphous Zn₂SiO₄", "note": "The path's own end is only 0.16 eV under its top, so the way on to the products' lowest form may pass higher.", "r²SCAN+rVV10": 0.0, "r²SCAN": 0.12, "rev-vdW-DF2": 0.05, "PBE0-D3(BJ)": 0.01}], "agreement": {"margin": 0.1, "all methods": {"on_each_member's_sign": {"agree": 2, "disagree": 0, "too_close_to_tell": 1}, "on_each_pair's_order": {"agree": 2, "disagree": 0, "too_close_to_tell": 1}}, "r²SCAN against r²SCAN+rVV10": {"on_each_member's_sign": {"agree": 2, "disagree": 0, "too_close_to_tell": 1}, "on_each_pair's_order": {"agree": 2, "disagree": 0, "too_close_to_tell": 1}, "mean_difference": 0.133, "mean_absolute_difference_as_percent_of_the_mean_size": 25.6, "mean_absolute_difference_in_changes_between_members_as_percent_of_their_mean_size": 3.7}, "rev-vdW-DF2 against r²SCAN+rVV10": {"on_each_member's_sign": {"agree": 2, "disagree": 0, "too_close_to_tell": 1}, "on_each_pair's_order": {"agree": 2, "disagree": 0, "too_close_to_tell": 1}, "mean_difference": 0.0567, "mean_absolute_difference_as_percent_of_the_mean_size": 12.2, "mean_absolute_difference_in_changes_between_members_as_percent_of_their_mean_size": 17.5}, "PBE0-D3(BJ) against r²SCAN+rVV10": {"on_each_member's_sign": {"agree": 2, "disagree": 0, "too_close_to_tell": 1}, "on_each_pair's_order": {"agree": 2, "disagree": 0, "too_close_to_tell": 1}, "mean_difference": 0.03, "mean_absolute_difference_as_percent_of_the_mean_size": 8.3, "mean_absolute_difference_in_changes_between_members_as_percent_of_their_mean_size": 15.0}}}, {"quantity": "the barrier at the bond with the lowest top, in eV", "methods_and_checks": ["Plane-wave PAW DFT in VASP 6.6.1, at Γ, in periodic amorphous cells with no surface, which a learned potential quenched or annealed and DFT relaxed. The learned potential PET-MAD searched the bonds, and r²SCAN+rVV10 repeated a few. The other methods are single points at its structures. A molecule H–Y splits across a bond M–X, to give M–Y and X–H. It reacts, with no second one to help it, and energies have no zero-point term. A top is a path's highest saddle, and its barrier counts from the lowest minimum found before it, inside the film. A lowest value is among the few bonds that DFT repeated, and a typical one is a mean over about three near the potential's median. Energies over the free gas include the strain of making room in a cell of fixed volume, which a surface would spare, and which can outweigh the bonds' own energies in a dense film or for a large molecule. At a metal, Y usually ends among several cations, of which M is only one and needn't be the nearest, so a film's different bonds can give much the same products. In a silicate X may have no second Si, so that the reaction there cuts no bridge between two Si. These reactions missed our thin check against measurements: the lowest energies of reaction were about 1.1 eV (530%) too low, the measured ones lay between our lowest and typical ones, and one of three orders was wrong. In small molecules all four functionals put such tops about 0.2 eV (15%) under CCSD(T)'s, so their agreement doesn't bound the error. A typical value is also unsure by about 0.2 eV (11 to 27%), from the choice of bonds. In films with a metal, a harder search moved values by up to 0.4 eV (about half their size), and a large molecule's typical ones by far more."], "members": [{"member": "amorphous InGaZnO₄", "r²SCAN+rVV10": 0.91, "r²SCAN": 0.92, "rev-vdW-DF2": 0.81, "PBE0-D3(BJ)": 1.02}, {"member": "amorphous ZnSnO₃", "note": "Of the 6 bonds studied, the molecule falls apart from a start with the bond already open at 1. With the gas taken from the path's start, the film relaxes to a form 0.22 eV over its first, so energies over the bare film may be too high by as much, and the barrier off by as much.", "r²SCAN+rVV10": 0.34, "r²SCAN": 0.34, "rev-vdW-DF2": 0.31, "PBE0-D3(BJ)": 0.37}, {"member": "amorphous Zn₂SiO₄", "note": "The path's own end is only 0.16 eV under its top, so the way on to the products' lowest form may pass higher.", "r²SCAN+rVV10": 0.28, "r²SCAN": 0.28, "rev-vdW-DF2": 0.27, "PBE0-D3(BJ)": 0.29}], "agreement": {"margin": 0.1, "all methods": {"on_each_member's_sign": {"agree": 3, "disagree": 0}, "on_each_pair's_order": {"agree": 2, "disagree": 0, "too_close_to_tell": 1}}, "r²SCAN against r²SCAN+rVV10": {"on_each_member's_sign": {"agree": 3, "disagree": 0}, "on_each_pair's_order": {"agree": 2, "disagree": 0, "too_close_to_tell": 1}, "mean_difference": 0.00333, "mean_absolute_difference_as_percent_of_the_mean_size": 0.7, "mean_absolute_difference_in_changes_between_members_as_percent_of_their_mean_size": 1.6}, "rev-vdW-DF2 against r²SCAN+rVV10": {"on_each_member's_sign": {"agree": 3, "disagree": 0}, "on_each_pair's_order": {"agree": 2, "disagree": 0, "too_close_to_tell": 1}, "mean_difference": -0.0467, "mean_absolute_difference_as_percent_of_the_mean_size": 9.2, "mean_absolute_difference_in_changes_between_members_as_percent_of_their_mean_size": 14.3}, "PBE0-D3(BJ) against r²SCAN+rVV10": {"on_each_member's_sign": {"agree": 3, "disagree": 0}, "on_each_pair's_order": {"agree": 2, "disagree": 0, "too_close_to_tell": 1}, "mean_difference": 0.05, "mean_absolute_difference_as_percent_of_the_mean_size": 9.8, "mean_absolute_difference_in_changes_between_members_as_percent_of_their_mean_size": 15.9}}}, {"quantity": "the lowest energy of reaction, in eV", "methods_and_checks": ["Plane-wave PAW DFT in VASP 6.6.1, at Γ, in periodic amorphous cells with no surface, which a learned potential quenched or annealed and DFT relaxed. The learned potential PET-MAD searched the bonds, and r²SCAN+rVV10 repeated a few. The other methods are single points at its structures. A molecule H–Y splits across a bond M–X, to give M–Y and X–H. It reacts, with no second one to help it, and energies have no zero-point term. A top is a path's highest saddle, and its barrier counts from the lowest minimum found before it, inside the film. A lowest value is among the few bonds that DFT repeated, and a typical one is a mean over about three near the potential's median. Energies over the free gas include the strain of making room in a cell of fixed volume, which a surface would spare, and which can outweigh the bonds' own energies in a dense film or for a large molecule. At a metal, Y usually ends among several cations, of which M is only one and needn't be the nearest, so a film's different bonds can give much the same products. In a silicate X may have no second Si, so that the reaction there cuts no bridge between two Si. These reactions missed our thin check against measurements: the lowest energies of reaction were about 1.1 eV (530%) too low, the measured ones lay between our lowest and typical ones, and one of three orders was wrong. In small molecules all four functionals put such tops about 0.2 eV (15%) under CCSD(T)'s, so their agreement doesn't bound the error. A typical value is also unsure by about 0.2 eV (11 to 27%), from the choice of bonds. In films with a metal, a harder search moved values by up to 0.4 eV (about half their size), and a large molecule's typical ones by far more."], "members": [{"member": "amorphous InGaZnO₄", "note": "H₂ might instead reduce the cations, with both H on O, which wasn't searched, and may end far lower. With the gas taken from the path's start, the film relaxes to a form 0.18 eV over its first, so energies over the bare film may be too high by as much, and the barrier off by as much.", "r²SCAN+rVV10": -0.34, "r²SCAN": -0.2, "rev-vdW-DF2": -0.25, "PBE0-D3(BJ)": -0.36}, {"member": "amorphous ZnSnO₃", "note": "H₂ might instead reduce the cations, with both H on O, which wasn't searched, and may end far lower.", "r²SCAN+rVV10": 0.21, "r²SCAN": 0.35, "rev-vdW-DF2": 0.38, "PBE0-D3(BJ)": 0.21}, {"member": "amorphous Zn₂SiO₄", "note": "H₂ might instead reduce the cations, with both H on O, which wasn't searched, and may end far lower.", "r²SCAN+rVV10": -0.67, "r²SCAN": -0.53, "rev-vdW-DF2": -0.64, "PBE0-D3(BJ)": -0.66}], "agreement": {"margin": 0.1, "all methods": {"on_each_member's_sign": {"agree": 3, "disagree": 0}, "on_each_pair's_order": {"agree": 3, "disagree": 0}}, "r²SCAN against r²SCAN+rVV10": {"on_each_member's_sign": {"agree": 3, "disagree": 0}, "on_each_pair's_order": {"agree": 3, "disagree": 0}, "mean_difference": 0.14, "mean_absolute_difference_as_percent_of_the_mean_size": 34.4, "mean_absolute_difference_in_changes_between_members_as_percent_of_their_mean_size": 0.0}, "rev-vdW-DF2 against r²SCAN+rVV10": {"on_each_member's_sign": {"agree": 3, "disagree": 0}, "on_each_pair's_order": {"agree": 3, "disagree": 0}, "mean_difference": 0.0967, "mean_absolute_difference_as_percent_of_the_mean_size": 23.8, "mean_absolute_difference_in_changes_between_members_as_percent_of_their_mean_size": 15.9}, "PBE0-D3(BJ) against r²SCAN+rVV10": {"on_each_member's_sign": {"agree": 3, "disagree": 0}, "on_each_pair's_order": {"agree": 3, "disagree": 0}, "mean_difference": -0.00333, "mean_absolute_difference_as_percent_of_the_mean_size": 2.5, "mean_absolute_difference_in_changes_between_members_as_percent_of_their_mean_size": 3.4}}}, {"quantity": "a typical top over the free gas, in eV", "methods_and_checks": ["Plane-wave PAW DFT in VASP 6.6.1, at Γ, in periodic amorphous cells with no surface, which a learned potential quenched or annealed and DFT relaxed. The learned potential PET-MAD searched the bonds, and r²SCAN+rVV10 repeated a few. The other methods are single points at its structures. A molecule H–Y splits across a bond M–X, to give M–Y and X–H. It reacts, with no second one to help it, and energies have no zero-point term. A top is a path's highest saddle, and its barrier counts from the lowest minimum found before it, inside the film. A lowest value is among the few bonds that DFT repeated, and a typical one is a mean over about three near the potential's median. Energies over the free gas include the strain of making room in a cell of fixed volume, which a surface would spare, and which can outweigh the bonds' own energies in a dense film or for a large molecule. At a metal, Y usually ends among several cations, of which M is only one and needn't be the nearest, so a film's different bonds can give much the same products. In a silicate X may have no second Si, so that the reaction there cuts no bridge between two Si. These reactions missed our thin check against measurements: the lowest energies of reaction were about 1.1 eV (530%) too low, the measured ones lay between our lowest and typical ones, and one of three orders was wrong. In small molecules all four functionals put such tops about 0.2 eV (15%) under CCSD(T)'s, so their agreement doesn't bound the error. A typical value is also unsure by about 0.2 eV (11 to 27%), from the choice of bonds. In films with a metal, a harder search moved values by up to 0.4 eV (about half their size), and a large molecule's typical ones by far more."], "members": [{"member": "amorphous InGaZnO₄", "note": "It's over 3 bonds.", "r²SCAN+rVV10": 1.53, "r²SCAN": 1.66, "rev-vdW-DF2": 1.6, "PBE0-D3(BJ)": 1.53}, {"member": "amorphous ZnSnO₃", "note": "It's over 3 bonds. M and X stay bonded at 1 of them. A doubt at one of them: The path's own end is only 0.16 eV under its top, so the way on to the products' lowest form may pass higher. A doubt at one of them: It isn't known whether the film goes back to what it was once the gas is taken away. The path's stretches weren't all joined by saddles' own descents, so it may have a further hump. A doubt at one of them: The path's stretches weren't all joined by saddles' own descents, so it may have a further hump.", "r²SCAN+rVV10": 1.69, "r²SCAN": 1.82, "rev-vdW-DF2": 1.77, "PBE0-D3(BJ)": 1.73}, {"member": "amorphous Zn₂SiO₄", "note": "It's over 3 bonds. A doubt at one of them: The path's own end is only 0.19 eV under its top, so the way on to the products' lowest form may pass higher.", "r²SCAN+rVV10": 1.71, "r²SCAN": 1.83, "rev-vdW-DF2": 1.87, "PBE0-D3(BJ)": 1.66}], "agreement": {"margin": 0.1, "all methods": {"on_each_member's_sign": {"agree": 3, "disagree": 0}, "on_each_pair's_order": {"agree": 2, "disagree": 0, "too_close_to_tell": 1}}, "r²SCAN against r²SCAN+rVV10": {"on_each_member's_sign": {"agree": 3, "disagree": 0}, "on_each_pair's_order": {"agree": 2, "disagree": 0, "too_close_to_tell": 1}, "mean_difference": 0.127, "mean_absolute_difference_as_percent_of_the_mean_size": 7.7, "mean_absolute_difference_in_changes_between_members_as_percent_of_their_mean_size": 5.6}, "rev-vdW-DF2 against r²SCAN+rVV10": {"on_each_member's_sign": {"agree": 3, "disagree": 0}, "on_each_pair's_order": {"agree": 2, "disagree": 0, "too_close_to_tell": 1}, "mean_difference": 0.103, "mean_absolute_difference_as_percent_of_the_mean_size": 6.3, "mean_absolute_difference_in_changes_between_members_as_percent_of_their_mean_size": 50.0}, "PBE0-D3(BJ) against r²SCAN+rVV10": {"on_each_member's_sign": {"agree": 3, "disagree": 0}, "on_each_pair's_order": {"agree": 2, "disagree": 0, "too_close_to_tell": 1}, "mean_difference": -0.00333, "mean_absolute_difference_as_percent_of_the_mean_size": 1.8, "mean_absolute_difference_in_changes_between_members_as_percent_of_their_mean_size": 50.0}}}, {"quantity": "a typical energy of reaction, in eV", "methods_and_checks": ["Plane-wave PAW DFT in VASP 6.6.1, at Γ, in periodic amorphous cells with no surface, which a learned potential quenched or annealed and DFT relaxed. The learned potential PET-MAD searched the bonds, and r²SCAN+rVV10 repeated a few. The other methods are single points at its structures. A molecule H–Y splits across a bond M–X, to give M–Y and X–H. It reacts, with no second one to help it, and energies have no zero-point term. A top is a path's highest saddle, and its barrier counts from the lowest minimum found before it, inside the film. A lowest value is among the few bonds that DFT repeated, and a typical one is a mean over about three near the potential's median. Energies over the free gas include the strain of making room in a cell of fixed volume, which a surface would spare, and which can outweigh the bonds' own energies in a dense film or for a large molecule. At a metal, Y usually ends among several cations, of which M is only one and needn't be the nearest, so a film's different bonds can give much the same products. In a silicate X may have no second Si, so that the reaction there cuts no bridge between two Si. These reactions missed our thin check against measurements: the lowest energies of reaction were about 1.1 eV (530%) too low, the measured ones lay between our lowest and typical ones, and one of three orders was wrong. In small molecules all four functionals put such tops about 0.2 eV (15%) under CCSD(T)'s, so their agreement doesn't bound the error. A typical value is also unsure by about 0.2 eV (11 to 27%), from the choice of bonds. In films with a metal, a harder search moved values by up to 0.4 eV (about half their size), and a large molecule's typical ones by far more."], "members": [{"member": "amorphous InGaZnO₄", "note": "It's over 3 bonds.", "r²SCAN+rVV10": 1.2, "r²SCAN": 1.33, "rev-vdW-DF2": 1.29, "PBE0-D3(BJ)": 1.17}, {"member": "amorphous ZnSnO₃", "note": "It's over 3 bonds. M and X stay bonded at 1 of them. A doubt at one of them: It isn't known whether the film goes back to what it was once the gas is taken away.", "r²SCAN+rVV10": 1.22, "r²SCAN": 1.37, "rev-vdW-DF2": 1.22, "PBE0-D3(BJ)": 1.29}, {"member": "amorphous Zn₂SiO₄", "note": "It's over 3 bonds.", "r²SCAN+rVV10": 1.44, "r²SCAN": 1.56, "rev-vdW-DF2": 1.54, "PBE0-D3(BJ)": 1.38}], "agreement": {"margin": 0.1, "all methods": {"on_each_member's_sign": {"agree": 3, "disagree": 0}, "on_each_pair's_order": {"agree": 1, "disagree": 0, "too_close_to_tell": 2}}, "r²SCAN against r²SCAN+rVV10": {"on_each_member's_sign": {"agree": 3, "disagree": 0}, "on_each_pair's_order": {"agree": 2, "disagree": 0, "too_close_to_tell": 1}, "mean_difference": 0.133, "mean_absolute_difference_as_percent_of_the_mean_size": 10.4, "mean_absolute_difference_in_changes_between_members_as_percent_of_their_mean_size": 12.5}, "rev-vdW-DF2 against r²SCAN+rVV10": {"on_each_member's_sign": {"agree": 3, "disagree": 0}, "on_each_pair's_order": {"agree": 2, "disagree": 0, "too_close_to_tell": 1}, "mean_difference": 0.0633, "mean_absolute_difference_as_percent_of_the_mean_size": 4.9, "mean_absolute_difference_in_changes_between_members_as_percent_of_their_mean_size": 41.7}, "PBE0-D3(BJ) against r²SCAN+rVV10": {"on_each_member's_sign": {"agree": 3, "disagree": 0}, "on_each_pair's_order": {"agree": 1, "disagree": 0, "too_close_to_tell": 2}, "mean_difference": -0.00667, "mean_absolute_difference_as_percent_of_the_mean_size": 4.1, "mean_absolute_difference_in_changes_between_members_as_percent_of_their_mean_size": 54.2}}}]}